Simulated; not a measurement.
{"material": "amorphous SiO₂/largely crystalline HfO₂ with an oxide layer of 50% La and 50% Lu", "family": "dipole layers between amorphous silica and largely crystalline hafnia", "design": {"dopant": "La", "codopant": "Lu", "share": 50}, "added_cations_1e14_per_cm2": {"La": 3.63, "Lu": 3.63}, "method": "Learned potentials made this structure. NEP89 quenched the two films, and PET-MAD relaxed them, and then, with every mass set to 25 u, melted the middle of the stack at 5000 K, held it at 3200 K for 4.5 ps, cooled it to 1400 K in 9 ps and then to 100 K, and relaxed it. r²SCAN at 500 eV (PAW, Γ point, dipole correction) then relaxed it for up to 12 steps, towards 0.12 eV/Å. Atoms tagged 0 stayed where the potentials put them, and those tagged 2 moved as one body. The undoped stacks' and crystalline oxides' values were calculated beforehand in the DFT code, with the same PAW files. A threshold shift is the vacuum step of a blank, which is the same stack with a layer of HfO₂, less this stack's.", "check_against_measurements": "This method missed its check: for six elements, differences between mean shifts were 0.32 V off, where 0.25 was allowed and predicting no change gives 0.44. That supports a large change's direction, and not its size. The other quantities are unchecked. No measured shift was compared for Lu.", "limits": "There is no silicon channel, gate metal or fixed charge, and the layer was put at the interface by hand. The potentials have no explicit long-range electrostatics. PET-MAD's energies favour large dipoles more than r²SCAN's do, so it probably exaggerates differences between layers. The slab's free faces can set its gap. The melt's height is fixed by an assumed volume for each oxide, which the added thickness mostly repeats.", "note": "This is one small glass. Its step scatters from glass to glass by 0.6 to 1.2 V, depending on the layer, so only the mean of many is a prediction. A state's shares are as the DFT code divides it among the atoms, and another division would give other shares.", "zero_of_the_shifts": "The blank only adds HfO₂ to HfO₂, which should shift nothing, yet its vacuum step lies 0.26 ± 0.05 V from that of the stack with no layer, for an unknown cause. So the zero of these shifts is unsure by about that much, and those from the blank were mostly more negative than the measured ones.", "threshold_shift_of_all_cells_V": {"mean": -0.413, "standard_error": 0.068, "cells": 128, "mean_from_the_stack_with_no_layer": -0.148}, "r2SCAN": {"vacuum_step_hafnia_less_silica_eV": -0.901, "slab_gap_eV": 4.389, "highest_filled_state_shares": {"O": 0.95, "Si": 0.0, "Hf": 0.05, "La": 0.0, "Lu": 0.0}, "lowest_empty_state_shares": {"O": 0.55, "Si": 0.02, "Hf": 0.16, "La": 0.17, "Lu": 0.1}, "threshold_shift_V": 0.354, "largest_force_left_eV_per_angstrom": 0.093, "dopants": {"La": {"effective_coordination_number": 5.73, "oxygen_bond_angstrom": 2.451, "share_of_its_oxygens_on_Si": 0.45, "share_of_its_oxygens_on_Hf": 0.55}, "Lu": {"effective_coordination_number": 5.04, "oxygen_bond_angstrom": 2.2, "share_of_its_oxygens_on_Si": 0.44, "share_of_its_oxygens_on_Hf": 0.44}}, "Si_O_Si_bridges": 42, "oxygens_on_one_Si": 12, "O_O_bonds": 0}, "structure_from_the_learned_potentials": {"cell_angstrom": [10.5, 10.5, 29.0], "elements": "O O Si Si O O O O O Si O O O Si Si Si O O Si O Si O O Si O Si O Si O O O O O O O Si Si O Si O Si Si Si O O O Si Si O Si O O O O Si O O Si O O O O O O Si O O O O O Si O Hf O O O O Hf Hf Hf O O O O O Hf O Hf O Hf O O O O Hf Hf O O Hf O O O Hf Hf Hf O O O O Hf O O Hf O O Hf Hf O O O O O O O O Hf O Hf O O O O Hf O O O Hf Hf O Hf O O Hf O O O O La La La Lu La O O O O O Lu O Lu O O Lu O", "tags": "01011100010100111110101100111011011000000010000101000001101110110101001122121222111121212111222212121112122211222112112212211112111212212221121211111111111111111111", "positions_angstrom": [[4.548, 9.423, 6.114], [9.747, 3.657, 9.184], [1.286, 8.733, 8.724], [0.961, 0.929, 9.758], [4.841, 0.028, 11.592], [2.322, 1.547, 10.37], [8.358, 1.677, 8.285], [8.595, 7.397, 7.578], [8.01, 4.345, 7.39], [4.281, 6.743, 10.052], [7.079, 8.586, 5.625], [0.791, 0.7, 12.952], [4.397, 6.359, 8.501], [4.321, 5.8, 7.005], [5.163, 8.92, 11.716], [0.679, 0.692, 16.924], [8.889, 8.518, 10.095], [8.608, 4.178, 11.593], [9.6, 4.699, 10.401], [0.946, 1.65, 8.267], [9.339, 7.358, 9.04], [2.76, 8.645, 8.036], [6.362, 1.106, 9.714], [5.588, 1.351, 11.098], [8.089, 6.135, 5.399], [7.242, 4.876, 6.045], [6.78, 8.744, 11.708], [3.309, 2.577, 9.639], [8.904, 10.102, 12.248], [6.336, 0.711, 5.143], [5.287, 5.798, 10.869], [4.62, 8.292, 10.317], [6.229, 2.314, 7.182], [7.308, 4.073, 13.891], [2.808, 4.75, 12.466], [0.662, 1.818, 6.656], [0.393, 9.435, 6.049], [3.767, 2.085, 8.117], [6.037, 2.273, 5.584], [2.039, 2.406, 6.08], [8.977, 3.139, 7.854], [6.831, 1.205, 8.183], [9.886, 0.883, 12.239], [0.237, 0.528, 5.75], [6.647, 10.227, 7.562], [4.456, 2.57, 5.444], [3.451, 2.866, 6.699], [8.388, 8.655, 11.668], [1.895, 8.942, 5.607], [2.162, 5.071, 10.99], [9.952, 2.892, 6.571], [6.951, 3.549, 5.073], [3.434, 4.455, 6.981], [9.718, 8.455, 5.456], [8.378, 7.651, 5.991], [4.583, 2.59, 10.655], [2.68, 4.053, 9.807], [3.227, 8.516, 6.462], [8.939, 7.51, 12.659], [10.185, 1.314, 10.682], [4.441, 8.358, 13.018], [3.613, 6.975, 6.134], [6.309, 2.037, 12.354], [2.719, 6.519, 10.533], [6.135, 9.835, 6.064], [8.906, 5.999, 9.782], [0.512, 7.299, 8.9], [0.546, 4.995, 11.071], [0.296, 9.447, 7.662], [5.799, 5.492, 6.439], [8.718, 3.633, 13.127], [1.229, 9.818, 9.91], [1.517, 0.154, 22.397], [5.352, 8.908, 21.918], [1.853, 8.624, 18.26], [0.148, 0.158, 23.87], [3.936, 0.529, 19.2], [9.354, 1.904, 23.498], [1.516, 7.154, 22.396], [9.354, 8.902, 23.5], [2.836, 7.461, 15.587], [9.921, 8.214, 15.714], [1.278, 7.206, 20.356], [4.558, 9.363, 17.17], [5.397, 7.157, 23.876], [0.255, 5.607, 19.691], [8.209, 0.154, 23.926], [7.609, 3.516, 18.441], [2.629, 1.904, 22.114], [0.234, 1.744, 19.806], [6.297, 5.214, 17.947], [8.976, 2.023, 13.069], [0.149, 7.157, 23.871], [8.208, 3.655, 23.925], [4.101, 8.903, 23.501], [6.765, 7.154, 22.402], [8.903, 5.031, 18.971], [0.101, 5.41, 21.913], [3.743, 8.957, 18.818], [7.877, 1.904, 22.114], [6.73, 6.761, 20.14], [9.022, 2.146, 18.772], [1.165, 7.467, 16.62], [1.516, 3.654, 22.397], [7.77, 6.784, 18.517], [8.208, 7.153, 23.927], [5.397, 0.156, 23.875], [7.878, 5.405, 22.113], [10.269, 10.176, 17.796], [5.203, 1.879, 19.908], [7.879, 8.904, 22.114], [5.397, 3.656, 23.876], [4.101, 5.404, 23.502], [0.995, 5.796, 17.819], [4.204, 3.588, 19.277], [4.102, 1.903, 23.503], [8.003, 8.943, 16.092], [9.58, 7.455, 19.099], [0.102, 8.909, 21.914], [5.351, 5.409, 21.919], [4.937, 5.401, 14.603], [0.148, 3.656, 23.869], [2.956, 3.655, 23.925], [7.492, 8.773, 18.036], [4.164, 7.025, 19.246], [7.916, 0.28, 18.685], [1.42, 0.158, 20.28], [6.766, 0.153, 22.403], [8.171, 3.821, 16.52], [6.601, 3.665, 20.266], [7.704, 6.669, 16.049], [2.957, 0.154, 23.925], [5.096, 5.375, 19.763], [0.101, 1.909, 21.912], [2.63, 8.905, 22.11], [0.072, 1.563, 15.687], [9.353, 5.404, 23.499], [6.765, 3.655, 22.402], [5.35, 1.91, 21.918], [6.466, 4.776, 15.757], [1.235, 1.885, 17.965], [2.956, 7.154, 23.924], [0.281, 9.013, 19.722], [2.629, 5.405, 22.112], [2.025, 0.103, 16.2], [6.536, 9.339, 14.856], [0.768, 5.962, 15.232], [0.144, 3.839, 16.345], [6.657, 1.272, 14.638], [3.882, 1.711, 17.005], [4.347, 9.034, 15.021], [5.33, 4.335, 12.414], [6.619, 0.33, 20.241], [5.56, 2.998, 15.887], [9.816, 4.38, 14.012], [4.165, 0.724, 14.798], [7.941, 0.375, 16.522], [9.355, 6.51, 14.402], [0.904, 3.678, 20.155], [2.005, 1.387, 14.428], [2.327, 3.374, 15.302], [6.387, 1.846, 18.232], [2.776, 5.397, 14.538], [9.348, 10.482, 20.078]]}, "structure_after_r2SCAN": {"cell_angstrom": [10.5, 10.5, 29.0], "elements": "O O Si Si O O O O O Si O O O Si Si Si O O Si O Si O O Si O Si O Si O O O O O O O Si Si O Si O Si Si Si O O O Si Si O Si O O O O Si O O Si O O O O O O Si O O O O O Si O Hf O O O O Hf Hf Hf O O O O O Hf O Hf O Hf O O O O Hf Hf O O Hf O O O Hf Hf Hf O O O O Hf O O Hf O O Hf Hf O O O O O O O O Hf O Hf O O O O Hf O O O Hf Hf O Hf O O Hf O O O O La La La Lu La O O O O O Lu O Lu O O Lu O", "tags": "01011100010100111110101100111011011000000010000101000001101110110101001122121222111121212111222212121112122211222112112212211112111212212221121211111111111111111111", "positions_angstrom": [[4.548, 9.423, 6.114], [9.889, 3.657, 9.082], [1.286, 8.733, 8.724], [1.002, 0.926, 9.743], [4.806, 0.108, 11.615], [2.331, 1.612, 10.365], [8.358, 1.677, 8.285], [8.595, 7.397, 7.578], [8.01, 4.345, 7.39], [4.357, 6.847, 10.024], [7.079, 8.586, 5.625], [1.025, 0.557, 12.74], [4.397, 6.359, 8.501], [4.321, 5.8, 7.005], [5.188, 8.998, 11.678], [1.269, 0.22, 16.564], [8.875, 8.458, 10.093], [8.8, 3.979, 11.438], [9.758, 4.667, 10.316], [0.946, 1.65, 8.267], [9.345, 7.323, 9.032], [2.76, 8.645, 8.036], [6.351, 1.082, 9.7], [5.621, 1.385, 11.091], [8.089, 6.135, 5.399], [7.242, 4.876, 6.045], [6.816, 8.908, 11.68], [3.346, 2.612, 9.629], [9.125, 9.877, 12.32], [6.336, 0.711, 5.143], [5.454, 5.987, 10.808], [4.665, 8.412, 10.247], [6.229, 2.314, 7.182], [7.708, 4.12, 13.709], [3.034, 4.699, 12.339], [0.662, 1.818, 6.656], [0.393, 9.435, 6.049], [3.767, 2.085, 8.117], [6.037, 2.273, 5.584], [2.039, 2.406, 6.08], [8.977, 3.139, 7.854], [6.831, 1.205, 8.183], [10.05, 0.695, 12.187], [0.237, 0.528, 5.75], [6.647, 10.227, 7.562], [4.456, 2.57, 5.444], [3.451, 2.866, 6.699], [8.394, 8.559, 11.67], [1.895, 8.942, 5.607], [2.305, 5.095, 10.937], [9.952, 2.892, 6.571], [6.951, 3.549, 5.073], [3.434, 4.455, 6.981], [9.718, 8.455, 5.456], [8.378, 7.651, 5.991], [4.629, 2.636, 10.645], [2.756, 4.105, 9.712], [3.227, 8.516, 6.462], [8.802, 7.297, 12.59], [10.183, 1.221, 10.636], [4.48, 8.372, 12.951], [3.613, 6.975, 6.134], [6.443, 2.045, 12.289], [2.817, 6.578, 10.54], [6.135, 9.835, 6.064], [8.962, 5.938, 9.757], [0.512, 7.299, 8.9], [0.678, 5.035, 11.009], [0.296, 9.447, 7.662], [5.799, 5.492, 6.439], [9.005, 3.431, 12.956], [1.301, 9.822, 9.899], [2.145, -0.297, 22.04], [5.98, 8.457, 21.56], [2.437, 8.206, 17.98], [0.777, -0.294, 23.512], [4.596, 0.096, 18.734], [9.982, 1.452, 23.14], [2.145, 6.703, 22.038], [9.982, 8.451, 23.142], [3.07, 7.156, 15.38], [10.288, 7.885, 15.341], [1.795, 6.759, 20.013], [5.209, 8.369, 17.01], [6.025, 6.706, 23.518], [0.899, 5.12, 19.307], [8.837, -0.298, 23.568], [8.19, 3.132, 18.105], [3.257, 1.453, 21.756], [0.844, 1.292, 19.459], [6.876, 4.889, 17.692], [9.102, 1.807, 13.006], [0.778, 6.705, 23.513], [8.837, 3.203, 23.567], [4.73, 8.451, 23.143], [7.394, 6.703, 22.044], [9.525, 4.655, 18.59], [0.73, 4.958, 21.555], [4.308, 8.464, 18.623], [8.505, 1.453, 21.756], [7.386, 6.373, 19.804], [9.683, 1.81, 18.368], [1.43, 7.094, 16.449], [2.145, 3.203, 22.039], [8.385, 6.435, 18.135], [8.836, 6.702, 23.569], [6.026, -0.296, 23.517], [8.506, 4.954, 21.755], [10.857, 9.734, 17.454], [5.868, 1.364, 19.529], [8.508, 8.452, 21.756], [6.026, 3.204, 23.519], [4.729, 4.952, 23.145], [1.697, 5.237, 17.498], [4.841, 3.14, 18.868], [4.73, 1.451, 23.145], [8.363, 8.61, 15.72], [10.346, 7.056, 18.362], [0.731, 8.457, 21.556], [5.979, 4.957, 21.561], [5.28, 5.211, 14.443], [0.777, 3.204, 23.511], [3.585, 3.204, 23.567], [8.119, 8.435, 17.727], [4.657, 6.548, 19.212], [8.567, -0.094, 18.3], [2.054, -0.3, 19.917], [7.394, -0.298, 22.045], [8.598, 3.483, 16.164], [7.211, 3.22, 19.923], [8.155, 6.352, 15.848], [3.585, -0.298, 23.567], [5.719, 4.961, 19.471], [0.73, 1.458, 21.554], [3.258, 8.453, 21.752], [0.65, 1.16, 15.39], [9.981, 4.952, 23.141], [7.394, 3.203, 22.044], [5.979, 1.458, 21.561], [6.857, 4.594, 15.558], [1.84, 1.403, 17.618], [3.584, 6.702, 23.566], [0.878, 8.577, 19.383], [3.257, 4.953, 21.754], [2.549, -0.415, 15.775], [6.781, 9.11, 14.687], [1.042, 5.596, 15.079], [0.506, 3.421, 16.046], [6.952, 0.993, 14.528], [4.174, 1.893, 16.837], [4.534, 8.838, 15.03], [5.727, 4.419, 12.233], [7.264, -0.11, 19.883], [5.969, 2.852, 15.748], [10.259, 4.056, 13.701], [4.645, 0.576, 14.767], [8.532, 0.004, 16.168], [9.674, 6.176, 14.134], [1.556, 3.217, 19.805], [2.492, 1.067, 14.094], [2.769, 3.051, 15.07], [7.066, 1.429, 17.871], [3.103, 5.174, 14.426], [9.976, 10.105, 19.733]]}, "run_times": ["melt and quench of 2 cells with the learned potential PET-MAD, 64 runs (164 atoms): 2,017 to 5,329 s each on 4 vCPUs (AMD EPYC, Intel Xeon).", "r²SCAN relaxation, 128 runs (164 atoms): 129 to 757 s each on 16 vCPUs (AMD EPYC, Intel Xeon).", "HSE06 single point, 4 runs (164 atoms): 446 to 732 s each on 16 vCPUs (AMD EPYC, Intel Xeon)."]}